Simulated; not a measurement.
{"formula": "Ba3Al5", "space_group": "P6_3/mmc", "property": "surface energy and work function", "of": {"face": "(1 0 -1 1)", "terminations": ["Ba, with Al at 0.51 Å beneath it as cut", "Ba, with Ba at 0.20 Å and Al at 0.51 Å beneath it as cut"]}, "method": {"name": "r²SCAN on a slab", "program": "dft", "known_error": "In our r²SCAN tests, work functions were 0.2 eV too low on average and up to 0.7 (37 faces of 16 crystals), and five elements' mean surface energies within 21% of measurement; compounds' are untested."}, "notes": ["The surface stress is rough: in our test on one face of a metal, it went from 0.8 to 1.9 N/m with the mesh and the thickness.", "The cut isn't flat, but goes round some atoms.", "The cut breaks 25.2 Ba–Al (3.49 to 4.06 Å), 7.4 Ba–Ba (3.96 Å) and 4.2 Al–Al (2.83 Å) bonds per nm², for the two new faces together.", "The slab's two sides differ, so its energy and stress are their means, and any pair of numbers is in the order of the terminations.", "The slab is bare and stoichiometric. A learned potential (PET-OMat) chose its cut and starting positions, from which r²SCAN relaxed it, with its middle held. A reconstruction may have been missed, and no other thickness was tried."], "values": {"mean_surface_energy_J_per_m2": 0.68, "work_function_eV": [2.48, 2.08], "mean_tensile_surface_stress_averaged_over_directions_N_per_m": 0.6, "outer_atoms_move_out_from_slab_middle_A": [{"Ba": 0.09}, {"Ba": 0.06}]}, "structure": {"cell": {"a": 6.041, "c": 14.856}, "sites": [["Ba", "2a", 0, 0, 0], ["Ba", "4f", "1/3", "2/3", 0.126], ["Al", "4f", "1/3", "2/3", 0.616], ["Al", "6h", 0.8439, 0.6878, 0.25]], "relaxed_in": "r²SCAN", "starting_structure": "a calculated one from the Materials Project", "slab": {"atoms": 48, "thickness_A": 14.8, "surface_cell": {"a": 6.04, "b": 16.04, "gamma": 79.1}}}, "ground_state": {"method": "r²SCAN", "program": "dft", "energy_above_hull_meV_per_atom": 4, "magnetic_order": "none"}, "notes_on_the_results": {"notes": ["Another cut of this face gives 0.63 J/m², as the mean of its two sides.", "Another cut of this face gives 0.73 J/m²."]}, "run_times": {"this_property": ["The learned potential PET-OMat, first guess at the structure, which DFT may not use (16 atoms): 11 s on 4 vCPUs (AMD EPYC).", "The learned potential PET-OMat, screening and relaxations of candidate slabs, 3 runs (at most 112 atoms): from 80 s (1 face) to 4.4 min (14 faces) on 16 vCPUs, summing to 8.3 min.", "r²SCAN relaxation in a fixed cell (16 atoms, 36 k-points, cell with vacuum, 4 steps): 19 s on 4 vCPUs (AMD EPYC 9R45).", "r²SCAN relaxation in a fixed cell (32 atoms, 24 k-points, cell with vacuum, 5 steps): 21 s on 16 vCPUs (AMD EPYC).", "r²SCAN single point, 2 runs (16 atoms): 33 s (405 k-points) and 38 s (81 k-points, cell with vacuum) on 4 vCPUs (Intel Xeon).", "r²SCAN single point, 2 runs (32 atoms): 32 s (54 k-points, cell with vacuum) and 39 s (270 k-points) on 16 vCPUs (AMD EPYC).", "r²SCAN relaxation in a fixed cell, 5 runs (cell with vacuum): from 29 s (32 atoms, 18 k-points, 5 steps) to 2.5 min (96 atoms, 12 k-points, 5 steps) on 16 vCPUs (AMD EPYC), summing to 7.0 min.", "r²SCAN single point, 8 runs: from 21 s (16 atoms, 468 k-points) to 1.8 min (96 atoms, 18 k-points, cell with vacuum) on 16 vCPUs (AMD EPYC), summing to 7.5 min.", "Together these used 6.6 vCPU-hours.", "These runs were for 7 cuts of its faces together."]}}